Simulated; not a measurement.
{"formula": "CaBi2RuO8", "space_group": "P2/m", "property": "lattice thermal conductivity", "of": {"temperature_K": 300}, "method": {"name": "the phonons' Boltzmann equation with three-phonon, four-phonon and isotope scattering but none by electrons or spins, and wave-like tunnelling between branches, on forces from r²SCAN", "program": "The DFT code, phono3py 4.13 and FourPhonon 1.3, with our own scripts for the force constants", "known_error": "In our test of r²SCAN near 300 K on 7 crystals with such strongly damped phonons, it was typically a factor of 1.4 from the measured value, and mostly too low. None of those was a metal or a magnet, or held hydrogen."}, "notes": ["The crystal is taken as perfectly ordered, and any mixing of its elements on one kind of site, as in a solid solution, would usually lower the conductivity, and greatly if their masses differ widely.", "The conductivity is a mean over directions, for the perfect lattice as it is at 0 K, whether or not that survives to this temperature.", "The force constants were fitted to the forces in 58 randomly displaced supercells, without the long-range forces of Born charges, which need a gap.", "The forces are those of the antiferromagnetic state that was calculated, at 0 K. Heat that the spins carry is left out, and so is their scattering of phonons. That scattering would lower the lattice's part, above all where the spins are disordered.", "In r²SCAN the crystal has no gap, or one of under 0.1 eV. Heat that electrons carry, which is most of a good metal's, is left out, and so is their scattering of phonons. In our test, InAs, InSb and black phosphorus, whose calculated gaps are under 0.1 eV, came within 13% of their measured conductivities. Cu, TiC and θ-TaN came within 15% of the lattice's part in published calculations that have that scattering, but W was 4 times as high. Al was about 2 to 3.5 times as high as published even without it. TiN, HfN, TaC and NbC, which were checked for their high values, were 4 to 9 times as high as published lattice parts.", "The strongest bonds set the cubic forces' share, which says little of a loosely held atom.", "The carriers' medians are weighted by the heat that each mode carries, and that of the free path needn't be the product of the other two. These medians follow whichever modes still carry the heat, so more scattering can raise them.", "Branches are counted from the lowest at each wavevector.", "The phonons' mesh has 847 wavevectors, and a listed mode's share of the heat is that of all its equivalent wavevectors together. The modes nearest Γ also stand for the longer waves that the mesh misses, so their shares, and those of the lowest frequencies, depend on the mesh.", "Tunnelling between branches is in the conductivity, and is left out of the shares of the heat and of the medians.", "An element's sites are numbered in the order in which the structure lists them.", "The heat capacity and the diffusivity too are the vibrations' alone.", "The supercells' electrons are smeared by 0.2 eV, which weakens any anomaly that comes from the Fermi surface.", "Wavevectors q are in the reciprocal axes of the conventional cell.", "The vibrations are calculated without spin–orbit coupling, which can shift them with such heavy atoms.", "The remaining notes are on the crystal's structure and ground state.", "Without a U, r²SCAN can turn an insulating oxide or halide with moments into a metal.", "The magnetic orders were compared without spin–orbit coupling, which is strong on Ru, and can change which is lowest.", "r²SCAN can give a metal moments that are too large, or that the real one lacks, and can choose the wrong order."], "caution": "Some of these results are doubtful; see the notes after them.", "values": {"conductivity_W_per_m_K": 4.1, "conductivity_by_axis_W_per_m_K": {"a": 4.1, "b": 4.3, "c": 4.0}, "principal_conductivities_W_per_m_K": [3.5, 4.3, 4.5], "isotopically_pure_conductivity_W_per_m_K": 4.1, "conductivity_in_100_nm_grains_W_per_m_K": 3.2, "conductivity_by_axis_within_one_100_nm_grain_W_per_m_K": {"a": 3.1, "b": 3.3, "c": 3.0}, "frequency_below_which_heat_is_carried_in_100_nm_grains_cm-1": {"50%": 70, "90%": 210}, "percent_of_heat_by_the_lowest_three_branches_in_100_nm_grains": 59, "lattice_thermal_diffusivity_mm2_per_s": 1.6, "isochoric_heat_capacity_MJ_per_m3_K": 2.51, "heat_carriers": {"median_free_path_nm": 17, "median_speed_km_per_s": 2.8, "median_lifetime_ps": 6.3, "percent_of_heat_capacity_that_carries_half_the_heat": 1.3}, "frequency_below_which_heat_is_carried_cm-1": {"50%": 57, "90%": 184}, "percent_of_heat_by_frequency_cm-1": {"0 to 50": 40, "50 to 100": 35, "100 to 150": 11, "150 to 200": 7, "200 to 250": 3, "250 to 300": 2, "over 300": 3}, "percent_of_heat_by_branch": {"1": 30, "2": 25, "3": 14, "4": 3, "5": 6, "6": 4, "7 to 36": 19}, "modes_that_carry_the_most_heat": [{"branch": 2, "at": "q = (0, 1/7, 0)", "equivalent_wavevectors": 2, "frequency_cm-1": 23, "speed_km_per_s": 3.1, "lifetime_ps": 94, "percent_of_heat": 3.0}, {"branch": 1, "at": "q = (1/11, 0, 0)", "equivalent_wavevectors": 2, "frequency_cm-1": 18, "speed_km_per_s": 3.0, "lifetime_ps": 110, "percent_of_heat": 2.8}, {"branch": 1, "at": "q = (0, 0, 1/11)", "equivalent_wavevectors": 2, "frequency_cm-1": 18, "speed_km_per_s": 3.0, "lifetime_ps": 110, "percent_of_heat": 2.6}, {"branch": 2, "at": "q = (1/11, 1/7, 1/11)", "equivalent_wavevectors": 4, "frequency_cm-1": 42, "speed_km_per_s": 3.6, "lifetime_ps": 31, "percent_of_heat": 1.8}, {"branch": 3, "at": "q = (1/11, 1/7, 0)", "equivalent_wavevectors": 4, "frequency_cm-1": 53, "speed_km_per_s": 5.6, "lifetime_ps": 11, "percent_of_heat": 1.8}, {"branch": 3, "at": "q = (1/11, 0, 0)", "equivalent_wavevectors": 2, "frequency_cm-1": 30, "speed_km_per_s": 5.5, "lifetime_ps": 20, "percent_of_heat": 1.7}, {"branch": 2, "at": "q = (0, 1/7, 1/11)", "equivalent_wavevectors": 4, "frequency_cm-1": 34, "speed_km_per_s": 3.7, "lifetime_ps": 22, "percent_of_heat": 1.6}, {"branch": 2, "at": "q = (1/11, 1/7, 0)", "equivalent_wavevectors": 4, "frequency_cm-1": 35, "speed_km_per_s": 3.7, "lifetime_ps": 20, "percent_of_heat": 1.5}], "heat_capacity_weighted_anharmonic_linewidth_percent_of_frequency": 4.0, "cubic_forces_at_classical_thermal_displacements_percent_of_harmonic": 16, "four_phonon_percent_of_heat_carrying_phonons_scattering": 15, "tunnelling_percent_of_conductivity": 9}, "structure": {"cell": {"a": 4.887, "b": 6.739, "c": 4.892, "beta": 91.77}, "sites": [["Ca", "1a", 0, 0, 0], ["Bi", "2l", 0.5, 0.2537, 0.5], ["Ru", "1b", 0, 0.5, 0], ["O", "2m", 0.3157, 0, 0.6806], ["O", "2n", 0.2836, 0.5, 0.7112], ["O", "4o", 0.1905, 0.2832, 0.1867]], "relaxed_in": "r²SCAN", "starting_structure": "a calculated one from the Alexandria database"}, "ground_state": {"method": "r²SCAN", "program": "dft", "energy_above_hull_meV_per_atom": 94, "magnetic_order": "antiferromagnetic"}, "notes_on_the_results": {"notes": ["The direction of the lowest principal value lies 41° from c.", "The conductivity would be 23% higher without four-phonon scattering, and unchanged in the relaxation-time approximation.", "Our own correction for the longest sound waves, which phono3py's mesh samples poorly, gives 11% of the conductivity.", "The grains' walls are taken to scatter every phonon. The conductivity in grains includes 0.39 W/(m K) of tunnelling, which was calculated again with the walls' scattering added to the modes' widths. The values by axis within one grain include tunnelling.", "Tunnelling isn't calculated again for the mean values without four-phonon scattering and with one isotope of each element, but is held at 0.38 W/(m K).", "By the fitted force constants, the lowest optical mode at Γ is 65 cm⁻¹, with 100% of its kinetic energy on O (47% on O3 and 31% on O1); and the lowest mode of the waves that double the cell, at q = (1/2, 1/2, 1/2), is 37 cm⁻¹, with 83% of its kinetic energy on Bi. Under 40 cm⁻¹ the fit can be off by tens of cm⁻¹, and can hide a weak instability. A mode can be low because its atoms are heavy, so these shares needn't show which atom is held most loosely. But a separate calculation by frozen waves gave 21 cm⁻¹ for the lowest mode of the waves that double the cell. So at least one of the two calculations is off there, and the conductivity may be too.", "At 300 K its phonons are strongly damped. Heat then also shifts their frequencies, which is left out, and can change the value by a third or more.", "A separate calculation of its harmonic spectrum, by frozen waves, found no imaginary mode at its own wavevectors.", "The remaining notes are on the crystal's structure and ground state.", "The crystal's structure is within 0.1 Å of space group Cmmm."]}, "run_times": {"this_property": ["Drawing of randomly displaced supercells: 2 s on 4 vCPUs (AMD EPYC).", "r²SCAN single point, 62 runs (spin-polarised): from 36 s (72 atoms, 18 k-points) to 5.3 min (120 atoms, 36 k-points) on 16 vCPUs (AMD EPYC), summing to 1.9 h.", "phono3py and FourPhonon, phonon Boltzmann transport with three-phonon scattering and randomly sampled four-phonon processes, after a fit of force constants to given forces (12 atoms, 847 three-phonon q-points): 4.5 min on 16 vCPUs (AMD EPYC).", "Together these used 32 vCPU-hours."]}}